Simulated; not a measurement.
{"formula": "Ca2NbWN5", "space_group": "Cmc2_1", "property": "orbital make-up of the electronic states", "method": {"name": "r²SCAN, with Löwdin's projections of the states", "program": "our DFT code", "known_error": "In our tests on 61 crystals, our DFT code and VASP agreed within 0.05 eV on a centre and 1 point on a share nine times in ten, but another choice of orbitals often changes a share by 10 to 60% of itself, and typically moves a centre by 0.1 eV, or by 0.3 for an early metal's d and 0.7 for a metal's p."}, "notes": ["Our DFT code projects the states on free atoms' orbitals, made orthogonal by Löwdin's method, and our own script averages over energy, so counts and shares are approximate.", "A shell's centre is the mean energy of the middle 80% of its filled states, over all its element's atoms, and its marks are the means around their 10% and 90% points. Its count includes its share of the bonds, so a formally empty shell has one too.", "What a shell has below the lowest energy that is counted, as in the 2s bands of N, O and F, is left out, so its count can be short.", "Energies are from the valence-band top, and states are counted down to −12 eV. A shell may have gaps between its marks, so its centre is a mean and needn't be a level. Weight in a distant band can pull a mark far out, and the centre too.", "The shares of the highest filled and the lowest empty state are means over any states that are degenerate with them. Those within 0.3 eV can differ, since a flatter band nearby can outweigh that state.", "The rest of the states lies in shells that aren't named, such as most elements' outer s, or in no orbital, as between the atoms. Most metals' empty p shells aren't projected on, so their neighbours' counts and shares take in part of that weight.", "The empty d shell of Ca is projected on for the shares, and not for the counts.", "The d shell of Ca is wide enough to take in part of the neighbours' states, so its weight in the filled states can be too high.", "These states are calculated without spin–orbit coupling, which would split W 5d.", "The remaining notes are on the crystal's structure and ground state.", "The gap in r²SCAN is typically 20 to 30% too narrow, by our tests."], "structure": {"cell": {"a": 3.298, "b": 13.641, "c": 10.892}, "sites": [["Ca", "4a", 0, 0.0937, 0], ["Ca", "4a", 0, 0.1448, 0.3408], ["Nb", "4a", 0, 0.2271, 0.6178], ["W", "4a", 0, 0.4465, 0.2276], ["N", "4a", 0, 0.0441, 0.6389], ["N", "4a", 0, 0.2778, 0.0076], ["N", "4a", 0, 0.3137, 0.261], ["N", "4a", 0, 0.3587, 0.6596], ["N", "4a", 0, 0.4961, 0.8764]], "relaxed_in": "r²SCAN", "starting_structure": "a calculated one from the Alexandria database"}, "values": {"filled_shells": {"Nb 4d": {"electrons_per_atom": 3.0, "centre_eV": -2.97, "lower_mark_eV": -4.4, "upper_mark_eV": -1.3}, "W 5d": {"electrons_per_atom": 3.5, "centre_eV": -4.18, "lower_mark_eV": -5.3, "upper_mark_eV": -2.2}, "N 2p": {"electrons_per_atom": 4.2, "centre_eV": -2.36, "lower_mark_eV": -4.7, "upper_mark_eV": -0.6}}, "shares_within_0.3_eV_of_the_valence_band_top_percent": {"N 2p": 90, "Ca 3d": 4, "Nb 4d": 2, "the rest": 3}, "shares_within_0.3_eV_of_the_conduction_band_bottom_percent": {"Nb 4d": 34, "W 5d": 30, "N 2p": 20, "Ca 3d": 10, "the rest": 6}, "shares_of_the_highest_filled_state_percent": {"N 2p": 94, "Ca 3d": 3, "the rest": 3}, "shares_of_the_lowest_empty_state_percent": {"Nb 4d": 40, "W 5d": 25, "N 2p": 20, "Ca 3d": 9, "the rest": 5}}, "ground_state": {"method": "r²SCAN", "program": "our DFT code", "energy_above_hull_meV_per_atom": 41, "magnetic_order": "none"}, "run_times": {"this_property": ["Our DFT code, r²SCAN single point with density of states, 2 runs (18 atoms, 192 k-points, 1,445-point k-mesh for the density of states): 68 to 85 s each on 16 vCPUs (AMD EPYC).", "Of these, the runs added for the analysis of the shells (methods run: r²SCAN) used 23 vCPU-minutes.", "Of these, the runs added for the analysis of the band edges (methods run: r²SCAN) used 18 vCPU-minutes.", "A calculation may also rest on runs that weren't added for it."]}}